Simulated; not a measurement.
{"formula": "Ag2NiScF7", "space_group": "Imm2", "property": "magnetic ordering temperature, exchange couplings and magnons", "method": {"name": "r²SCAN+U (U = 2.4 eV on Ni) fit to collinear orders' energies, with a classical Monte Carlo", "program": "The DFT code and UppASD 6.0.2", "known_error": "On oxides and fluorides with a U it was mostly too low, and came within a quarter of the measured ordering temperature for 7 of 9 in our first test but only 1 of 11 in a second, where it gave 0.1 to 2 times the measured one, and it was far too high for a ferromagnetic iodide."}, "notes": ["These values belong to the calculated collinear order, which may well not be the real one, and another order would have others.", "The couplings are from the energies of collinear orders, with the relaxed crystal held. 11 runs were made, in cells of up to 44 atoms. The k-meshes have 18 to 27 points.", "The magnons are from linear spin-wave theory without anisotropy.", "The Curie–Weiss temperature is much rougher than an ordering temperature, and can have the wrong sign where couplings compete.", "A coupling's neighbours are the number of such pairs that an atom of its first site has, on average.", "With the same couplings, quantum spins S would have mean-field and Curie–Weiss temperatures (S + 1)/S times as large as these classical ones.", "With a U the couplings and magnons may still be too strong. Classical spins order too low, which can hide that in the temperature.", "The remaining notes are on the crystal's structure and ground state.", "In our tests on five chlorides and bromides, the gap in r²SCAN with a U was up to 1.5 eV too narrow. We have tested no fluoride, whose gap may be several eV too narrow.", "r²SCAN+U can choose the wrong magnetic order, or give one to a crystal that really has none."], "caution": "Some of these results are doubtful; see the notes after them.", "values": {"neel_temperature_K": null, "mean_field_temperature_K": 37, "curie_weiss_temperature_K": -37, "model_keeps_the_order": true, "magnon_bandwidth_meV": 9.4, "fastest_magnon_speed_km_per_s": 5.2, "slowest_magnon_speed_km_per_s": 0.89, "mean_spins_with_what_they_induce_μB": {"Ni": 2.0}, "chief_couplings": [{"pair": "Ni–Ni", "distance_Å": 3.69, "neighbours": 1, "spins": "opposed", "J_meV": -4.21}, {"pair": "Ni–Ni", "distance_Å": 3.75, "neighbours": 1, "spins": "opposed", "J_meV": -5.01}, {"pair": "Ni–Ni", "distance_Å": 6.54, "neighbours": 4, "spins": "opposed", "J_meV": -0.06}]}, "structure": {"cell": {"a": 7.432, "b": 10.525, "c": 7.778}, "sites": [["Ag", "4c", 0.2421, 0, 0], ["Ag", "4d", 0, 0.2658, 0.2105], ["Ni", "4c", 0.2481, 0, 0.4618], ["Sc", "4d", 0, 0.2481, 0.7148], ["F", "2a", 0, 0, 0.371], ["F", "2b", 0, 0.5, 0.0482], ["F", "4d", 0, 0.1545, 0.944], ["F", "4d", 0, 0.3487, 0.4907], ["F", "8e", 0.1978, 0.1325, 0.6392], ["F", "8e", 0.1999, 0.3666, 0.7848]], "relaxed_in": "r²SCAN+U (U = 2.4 eV on Ni)", "starting_structure": "a calculated one from the Materials Cloud three-dimensional crystals database, as copied in the data set Massive Atomic Diversity"}, "ground_state": {"method": "r²SCAN+U", "program": "dft", "energy_above_hull_meV_per_atom": 14, "magnetic_order": "antiferromagnetic"}, "notes_on_the_results": {"notes": ["They are fitted to E = −Σ J e·e over pairs of unit vectors, so a positive J favours parallel spins. There are 4 couplings, out to 7.4 Å, which take in those of longer bonds. Of the couplings, 1 is too small to tell from none, and taken as none. The fit misses the energies by 0.10 meV per spin, where those energies span 9.5 meV per spin. So large a misfit could hide weak couplings that matter, so the results are rough.", "All of one atom's couplings add up to: Ni +9.46 meV. In such a sum each counts as positive where it favours this order. In the model, parallel spins lie 9.5 meV per spin above this order, with the structure held.", "In the model this order is stable against every small turn, so no spiral, canting or other order lies lower.", "In a classical Monte Carlo (UppASD) it orders at 8.0 K, against 37 K in mean field. Its couplings of over a twentieth of the strongest join the spins only into chains. The Monte Carlo's figure then rests on what little holds the order together, and on the shape of the sample that was simulated, so it isn't given as a value. Whether and where the real crystal orders would also depend on quantum fluctuations and on the anisotropy, which is left out."]}, "run_times": {"this_property": ["r²SCAN+U single point, 2 runs (22 atoms, 3×3×3 k-mesh, spin-polarised): 30 to 37 s each on 4 vCPUs (AMD EPYC).", "r²SCAN+U single point, 9 runs (44 atoms, spin-polarised): from 18 s (18 k-points) to 44 s (3×3×3 k-mesh) on 16 vCPUs (AMD EPYC), summing to 4.3 min.", "UppASD, classical Heisenberg Monte Carlo temperature scan with the model's ground state and spin waves (2 spins and 6 couplings per cell, supercells of some thousands of spins): 19 s on 16 vCPUs (AMD EPYC).", "Together these used 78 vCPU-minutes."]}}